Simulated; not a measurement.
{"formula": "SrTi(PO4)2", "space_group": "C2/m", "property": "spin–orbit splittings at the band edges", "method": {"name": "r²SCAN with spin–orbit coupling", "program": "dft", "known_error": "In our tests on 11 semiconductors with no atom heavier than tellurium, r²SCAN's split-off energies were typically 5% under the measured ones (in Carrier and Wei, arXiv:cond-mat/0403409), while its gaps are usually too narrow, and its spin splittings have had only one test against measurement (Sakano et al., arXiv:1205.3005)."}, "notes": ["The bands, and so the gap, were made self-consistent with spin–orbit coupling, with no atom moved.", "The crystal has an inversion, which with time reversal keeps every level twofold, so no band's spins are split.", "Coordinates of k are in the reciprocal axes of the conventional cell.", "The remaining notes are on the crystal's structure and ground state.", "In a wide-gap oxide of Ti, V, Nb, Ta, Mo or W, the gap in r²SCAN is typically 0 to 15% below the measured edge of absorption, by our tests."], "values": {"r²SCAN_gap_without_the_coupling_eV": 3.04, "r²SCAN_gap_with_the_coupling_eV": 3.04, "valence_top_at": "near k = (0.25, 0, −0.37)", "conduction_bottom_at": "zone-boundary point k = (1, 0, 0)", "valence_spin_splitting_meV": 0, "valence_spin_splitting_coefficient_α_eV_Å": 0, "conduction_spin_splitting_meV": 0, "conduction_spin_splitting_coefficient_α_eV_Å": 0}, "measured": ["Measured on SrTi(PO4)2 (phase not stated): optical gap 3.6 eV (UV absorption edge, UV-Vis absorption)."], "structure": {"cell": {"a": 8.115, "b": 5.209, "c": 7.36, "beta": 93.5}, "sites": [["Sr", "2a", 0, 0, 0], ["Ti", "2c", 0, 0, 0.5], ["P", "4i", 0.3653, 0, 0.7183], ["O", "4i", 0.228, 0, 0.5654], ["O", "4i", 0.3053, 0, 0.908], ["O", "8j", 0.0269, 0.2581, 0.308]], "relaxed_in": "r²SCAN", "starting_structure": "a calculated one from the Materials Project"}, "ground_state": {"method": "r²SCAN", "program": "dft", "energy_above_hull_meV_per_atom": 0, "magnetic_order": "none"}, "notes_on_the_results": {"notes": ["Without the coupling, neither edge is a threefold level that lies clear of the other bands, so no split-off energy is given."]}, "run_times": {"this_property": ["r²SCAN+SOC single point with band energies (12 atoms, 64 k-points, with a search for the band edges over many further k-points): 12 s on 16 vCPUs (AMD EPYC)."]}}